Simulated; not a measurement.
{"formula": "Li3AlN2", "space_group": "Ia-3", "property": "point defect", "of": {"defect": "N vacancy", "site": ["N", "8a", 0, 0, 0]}, "method": {"name": "DD-RSH-CAM supercell at one k-point, with the atoms held where r²SCAN left them after a search in PBEsol, and corrected for its size", "program": "VASP 6.6.1, with our DFT code for the band gap and the permittivities, and pydefect 0.10.1 for the correction", "known_error": "Seven anion vacancies' levels were 0.2 eV from measured ones on average."}, "notes": ["Each charge's spin was chosen at a k-point that splits degenerate levels, and in PBEsol unless another came close there, so a higher one may be the true one.", "The remaining notes are on the crystal's structure and ground state.", "The gap in r²SCAN is typically 20 to 30% too narrow, by our tests."], "caution": "Some of these results are doubtful; see the notes after them.", "values": {"host_band_gap_eV": 5.16, "stable_charges": [3, 2, 1, 0, -1], "transition_levels": [{"charges": "+3/+2", "above_valence_band_eV": 0.86, "below_conduction_band_eV": 4.3}, {"charges": "+2/+1", "above_valence_band_eV": 1.58, "below_conduction_band_eV": 3.58}, {"charges": "+1/0", "above_valence_band_eV": 4.63, "below_conduction_band_eV": 0.53}, {"charges": "0/-1", "above_valence_band_eV": 5.14, "below_conduction_band_eV": 0.02}]}, "structure": {"cell": {"a": 9.425}, "sites": [["Li", "48e", 0.1112, 0.1515, 0.3757], ["Al", "16c", 0.1154, 0.1154, 0.1154], ["N", "8a", 0, 0, 0], ["N", "24d", 0.217, 0, 0.25]], "relaxed_in": "r²SCAN", "starting_structure": "a measured one from the Crystallography Open Database"}, "ground_state": {"method": "r²SCAN", "program": "our DFT code", "energy_above_hull_meV_per_atom": 0, "magnetic_order": "none"}, "notes_on_the_results": {"notes": ["Charges from +3 to −3 were calculated, in a supercell of 96 atoms whose images lie 9.4 Å apart. There, at one mean-value k-point, away from Γ, VASP relaxed 18 defect structures with PBEsol, and then, with r²SCAN, the best at each charge that the defect held. A relaxation stops, often at its first step in the second functional, once it is predicted to gain under 4 meV more in the first or 8 meV in the second, and that gain is counted. One that runs out of steps may have up to 50 meV left. The size correction (after Kumagai and Oba) uses a static permittivity of 9.0. Of two sites it is on the one that is lowest at a charge of +3, by 0.11 eV in PBEsol. Its other charges were started only there, and on another site its levels may differ.", "VASP then ran DD-RSH-CAM on seven of the defect's structures and on the perfect cell, with the atoms held. Those are the states that were stable in r²SCAN or might become so, and the hybrid hasn't tested any other charge. The valence-band top is the perfect cell's highest level, moved by r²SCAN's step from its k-point to the true top, and the gap of 5.2 eV is DD-RSH-CAM's by our DFT code. DD-RSH-CAM's share of exact exchange falls from 100% at short range to 24% at long range, which is the inverse of the crystal's electronic permittivity, and is half way between at 0.4 Å.", "As the Fermi level rises through the gap, the defect's charge goes from +3 to +2, then +1, then 0, then −1. (+3/+2) lies 0.86 eV above the valence-band top and 4.30 eV below the conduction-band bottom. (+2/+1) lies 1.58 eV above the valence-band top and 3.58 eV below the conduction-band bottom. (+1/0) lies 4.63 eV above the valence-band top and 0.53 eV below the conduction-band bottom. (0/−1) lies 5.14 eV above the valence-band top and 0.02 eV below the conduction-band bottom.", "Counting from the valence-band top, the study from r²SCAN's energies, in HSE06's gap of 4.1 eV, has (+3/+2) at 0.32 eV; (+2/+1) at 1.12 eV; (+1/0) at 4.04 eV. That puts (+3/+2) 3.83 eV, (+2/+1) 3.03 eV and (+1/0) 0.11 eV below HSE06's conduction-band bottom.", "At a charge of +3, its 2 nearest Al (at first 1.88 Å away) move about 0.4 Å outwards, and its 6 nearest Li (at first 2.12 Å away) move about 0.2 Å outwards. At a charge of +2, with one unpaired electron and 59% of the atoms' spin on six N, its 2 nearest Al (at first 1.88 Å away) move about 0.2 Å outwards, and its 6 nearest Li (at first 2.12 Å away) move about 0.15 Å outwards. At a charge of +1, its 2 nearest Al (at first 1.88 Å away) move about 0.05 Å outwards, and its 6 nearest Li (at first 2.12 Å away) move about 0.1 Å outwards. At a charge of 0, with one unpaired electron and 63% of the atoms' spin on two Al, four N and two Li, its 2 nearest Al (at first 1.88 Å away) move about 0.05 Å outwards, and its 6 nearest Li (at first 2.12 Å away) move about 0.1 Å outwards. At a charge of −1, with two unpaired electrons, its 2 nearest Al (at first 1.88 Å away) move about 0.05 Å inwards, and its 6 nearest Li (at first 2.12 Å away) move about 0.1 Å outwards.", "The level (0/−1) lies so near the conduction-band bottom that the charge −1 may not be stable."]}, "run_times": {"this_property": ["Our DFT code, r²SCAN DFPT permittivity and Born charges with their ground state (48 atoms, 3×3×3 k-mesh, further k-points of its own for the field's response): 13 s on 16 vCPUs (AMD EPYC).", "Our DFT code, RPA@r²SCAN dielectric matrix at one q-point with its ground state (48 atoms, 1 k-point, 1,747 empty bands, 150 eV screening cutoff): 43 s on 16 vCPUs (Intel Xeon).", "Our DFT code, DD-RSH-CAM single point (48 atoms, 3×3×3 k-mesh): 57 s on 16 vCPUs (Intel Xeon).", "Our DFT code, DD-RSH-CAM's screened stand-in single point with band energies (48 atoms, 3×3×3 k-mesh, bands at 2 k-points): 84 s on 16 vCPUs (Intel Xeon).", "Our DFT code, r²SCAN single point (48 atoms, 3×3×3 k-mesh): 11 s on 4 vCPUs (Intel Xeon Platinum 8488C).", "Our DFT code, HSE06 single point with band energies (48 atoms, 3×3×3 k-mesh, bands at 2 k-points): 88 s on 16 vCPUs (Intel Xeon).", "Our DFT code, r²SCAN single point with band energies (48 atoms, 4×4×4 k-mesh, bands at 4 k-points): 7 s on 16 vCPUs (Intel Xeon).", "Our DFT code, r²SCAN DFPT Γ-point phonons, permittivity and Born charges with their ground state (48 atoms, 3×3×3 k-mesh, further k-points of its own for the field's response): 2.5 min on 4 vCPUs (Intel Xeon 6975P-C).", "pydefect, finite-size charge corrections, 30 runs: 2 to 3 s each on 4 vCPUs (AMD EPYC), summing to 68 s.", "Its runs, timed or not, include those on the perfect crystal, and the semilocal search for the defect's structures."]}}